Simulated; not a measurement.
{"formula": "TlAsSe2", "space_group": "P2_1/c", "property": "relaxed structure and ground state", "method": {"name": "vdW-DF3-opt2", "program": "VASP 6.6.1", "in_general": "The crystal is relaxed with density functional theory in VASP, a plane-wave PAW code, using vdW-DF3-opt2, a nonlocal van der Waals functional, with spin. DFT starts from a learned potential's guess (PET-MAD or PET-OMat) where that lies near the starting structure, and from the starting structure too where the guess goes far. A few collinear magnetic orders are tried wherever a moment survives, and the relaxation keeps the starting symmetry unless such an order lowers it. All this is at 0 K, for perfectly ordered crystals, without zero-point energy, spin–orbit coupling or a Hubbard U. VASP gives the energies, forces and stresses, and our own optimiser moves the atoms and the cell, with the stress corrected for the finite cutoff.", "caveats": ["Spin–orbit coupling, which is left out, may narrow or close this gap. In our tests on 202 insulators with thallium, pooled over methods from PBE and r²SCAN to hybrids and G₀W₀, it took 0.15 eV off the gap in the median, and up to 1.0."]}, "values": {"volume_Å3_per_atom": 27.31, "density_g_per_cm3": 6.65, "formation_energy_eV_per_atom": -0.225, "band_gap_eV": 0.79, "least_direct_gap_eV": 0.86, "magnetic_order": "none"}, "structure": {"cell": {"a": 6.247, "b": 23.692, "c": 12.437, "beta": 108.26}, "sites": [["Tl", "4e", 0.0443, 0.1785, 0.2702], ["Tl", "4e", 0.1329, 0.5672, 0.6103], ["Tl", "4e", 0.1495, 0.0753, 0.6162], ["Tl", "4e", 0.3229, 0.1756, 0.9954], ["As", "4e", 0.2244, 0.7028, 0.0041], ["As", "4e", 0.3897, 0.6903, 0.7476], ["As", "4e", 0.4121, 0.5535, 0.3637], ["As", "4e", 0.416, 0.0557, 0.3911], ["Se", "4e", 0.0145, 0.6872, 0.7699], ["Se", "4e", 0.1627, 0.6975, 0.4919], ["Se", "4e", 0.2082, 0.0628, 0.1584], ["Se", "4e", 0.2242, 0.5638, 0.1505], ["Se", "4e", 0.3528, 0.0459, 0.8747], ["Se", "4e", 0.3489, 0.545, 0.8864], ["Se", "4e", 0.4138, 0.1903, 0.5379], ["Se", "4e", 0.4542, 0.7099, 0.2281]], "relaxed_in": "vdW-DF3-opt2", "starting_structure": "a measured one from the Crystallography Open Database", "before_relaxation": {"space_group": "P2_1/c", "cell": {"a": 6.243, "b": 23.633, "c": 12.356, "beta": 106.66}, "sites": [["Tl", "4e", 0.0498, 0.1782, 0.2779], ["Tl", "4e", 0.1452, 0.5642, 0.6038], ["Tl", "4e", 0.152, 0.0743, 0.6166], ["Tl", "4e", 0.3366, 0.1716, 0.9951], ["As", "4e", 0.2152, 0.7027, 0.0051], ["As", "4e", 0.3765, 0.6894, 0.7474], ["As", "4e", 0.4101, 0.554, 0.3598], ["As", "4e", 0.4202, 0.0562, 0.3914], ["Se", "4e", 0.0105, 0.6903, 0.7627], ["Se", "4e", 0.1473, 0.6957, 0.4812], ["Se", "4e", 0.2256, 0.065, 0.1639], ["Se", "4e", 0.2292, 0.5674, 0.1479], ["Se", "4e", 0.3398, 0.0442, 0.8714], ["Se", "4e", 0.345, 0.5416, 0.885], ["Se", "4e", 0.4364, 0.1938, 0.5487], ["Se", "4e", 0.4432, 0.7148, 0.2196]]}}, "measured": ["Measured at an unlisted temperature: a = 6.243 Å, b = 23.633 Å, c = 12.356 Å and β = 106.66° (Wacker and Kutoglu, Zeitschrift für Kristallographie - New Crystal Structures, 2003; COD 8100311). The relaxed volume is 0.1% larger. In the measured cell, the relaxed fractional coordinates put every atom within 0.19 Å of its measured place. One As atom's 3 nearest Se in the measured crystal lie at a mean of 2.38 Å, and in the relaxed one the same atoms lie at a mean of 2.48 Å. Either the calculation or the measurement may be at fault, since published coordinates are often much less sure than the cell."], "notes_on_the_results": {"notes": ["Relaxed TlAsSe₂: space group P2_1/c, 64 atoms in the primitive cell, 27.31 Å³ per atom, 6.65 g/cm³", "Neighbours: Tl1 and Tl3 have 7 Se at 3.14 to 3.49 Å. Tl2 and Tl4 have 7 Se at 3.13 to 3.67 Å, 1 As at 3.50 to 3.52 Å and 1 Tl at 3.75 Å [2 more As at 3.97 to 4.04 Å]. As1 and As4 have 4 Se at 2.39 to 2.82 Å. As2 and As3 have 3 Se at 2.40 to 2.56 Å and 1 Tl at 3.50 to 3.52 Å. Se1 and Se3 have 2 As (1 at 2.45 to 2.48 and 1 at 2.78 to 2.82 Å) (88° apart) and 4 Tl at 3.14 to 3.67 Å. Se2 and Se5 have 1 As at 2.39 to 2.40 Å and 4 Tl at 3.13 to 3.45 Å. Se4, Se6, Se7 and Se8 have 2 As at 2.42 to 2.71 Å (92 to 96° apart) and 3 Tl at 3.19 to 3.49 Å.", "DFT ends in this structure both from the starting structure and from a learned potential's guess.", "Formation energy: −0.225 eV per atom, from hcp Tl (space group P6_3/mmc), grey As (space group R-3m) and trigonal Se (space group P3_121).", "Magnetism: no moments survive from a start with parallel spins.", "Band gap (vdW-DF3-opt2): 0.79 eV, indirect, from a point near k = (0.46, 0.08, −0.36) to the zone-boundary point k = (0.5, 0, 0). At their nearest, the two edges' k-points lie 0.21 Å⁻¹ apart. The least direct gap is 0.86 eV, at the zone-boundary point k = (0.5, 0, 0). Spin–orbit coupling, which is left out, may narrow or close this gap. In our tests on 202 insulators with thallium, pooled over methods from PBE and r²SCAN to hybrids and G₀W₀, it took 0.15 eV off the gap in the median, and up to 1.0. Here k is in the reciprocal axes of the conventional cell."]}, "run_times": {"this_calculation": ["The learned potential PET-MAD, first guess at the structure, which DFT may not use (64 atoms): 17 s on 4 vCPUs (Intel Xeon).", "VASP, vdW-DF3-opt2 single point, 2 runs (64 atoms, 6 k-points, spin-polarised, light settings): 15 to 18 min each on 32 vCPUs (AMD EPYC).", "The learned potential PET-OMat, finite-difference Hessian to precondition DFT's relaxation, 4 runs (64 atoms): 23 to 30 s each on 4 vCPUs (AMD EPYC), summing to 1.7 min.", "VASP, vdW-DF3-opt2 relaxation, 4 runs (64 atoms): from 70 min (12 k-points, 4 steps) to 1.7 h (6 k-points, 10 steps) on 32 vCPUs, summing to 5.4 h.", "VASP, vdW-DF3-opt2 single point with band energies (64 atoms, 12 k-points, bands at 77 k-points): 2.2 h on 32 vCPUs (AMD EPYC).", "Together these used 263 vCPU-hours."]}}